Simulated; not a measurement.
{"formula": "YCrGeO5", "space_group": "Pbam", "property": "a calculation that gave no result", "of": {"calculation": "magnetocrystalline anisotropy", "settings": {"functional": "r2SCAN", "self-consistent": false}}, "method": {"name": "magnetocrystalline anisotropy, for the crystal as relaxed in r²SCAN+U (U = 1 eV on Cr)", "program": "dft"}, "notes": ["The remaining notes are on the crystal's structure and ground state.", "In our tests on oxides, the gap in r²SCAN with a U missed measured ones by 0.5 eV on average, and was about as often too wide as too narrow.", "r²SCAN+U can choose the wrong magnetic order, or give one to a crystal that really has none."], "structure": {"cell": {"a": 7.365, "b": 8.424, "c": 5.688}, "sites": [["Y", "4g", 0.1447, 0.3259, 0], ["Cr", "4e", 0, 0, 0.2522], ["Ge", "4h", 0.1136, 0.644, 0.5], ["O", "4f", 0, 0.5, 0.2872], ["O", "4g", 0.1693, 0.0556, 0], ["O", "4h", 0.1622, 0.0768, 0.5], ["O", "8i", 0.1056, 0.783, 0.252]], "relaxed_in": "r²SCAN+U (U = 1 eV on Cr)", "starting_structure": "a calculated one from the Materials Project"}, "ground_state": {"method": "r²SCAN+U", "program": "dft", "energy_above_hull_meV_per_atom": 0, "magnetic_order": "antiferromagnetic"}, "notes_on_the_results": {"notes": ["The anisotropy is not settled, since the spins' response to spin–orbit coupling comes out unstable. An unstable response may be the method's fault, or the calculated collinear order may be no minimum."]}, "run_times": {"this_calculation": ["r²SCAN single point with force-theorem magnetic anisotropy, stopped by an error, 3 runs (32 atoms, 36 k-points, spin-polarised): 86 s to 2.0 min each on 16 vCPUs (AMD EPYC), summing to 5.1 min."]}}